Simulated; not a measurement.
{"formula": "PrIr2B2", "space_group": "Fddd", "property": "orbital make-up of the electronic states", "method": {"name": "r²SCAN, with Löwdin's projections of the states", "program": "our DFT code", "known_error": "In our tests on 61 crystals, our DFT code and VASP agreed within 0.05 eV on a centre and 1 point on a share nine times in ten, but another choice of orbitals often changes a share by 10 to 60% of itself, and typically moves a centre by 0.1 eV, or by 0.3 for an early metal's d and 0.7 for a metal's p."}, "notes": ["Our DFT code projects the states on free atoms' orbitals, made orthogonal by Löwdin's method, and our own script averages over energy, so counts and shares are approximate.", "A shell's centre is the mean energy of the middle 80% of its filled states, over all its element's atoms, and its marks are the means around their 10% and 90% points. Its count includes its share of the bonds, so a formally empty shell has one too.", "Energies are from the Fermi level, and states are counted down to −12 eV, or −17 for Pr 5d and B 2p. A shell may have gaps between its marks, so its centre is a mean and needn't be a level. Weight in a distant band can pull a mark far out, and the centre too.", "Densities of states are of both spins, and are converged to about 5%, except beside narrow peaks and in dips. Those at the Fermi level are averaged over about 0.1 eV, so beside a steep edge they take in its tail.", "The rest of the states lies in shells that aren't named, such as most elements' outer s, or in no orbital, as between the atoms. Most metals' empty p shells aren't projected on, so their neighbours' counts and shares take in part of that weight.", "The d shell of Pr is wide enough to take in part of the neighbours' states, so its weight in the filled states and at the Fermi level can be too high.", "These states are calculated without spin–orbit coupling, which would split Ir 5d.", "The remaining notes are on the crystal's structure and ground state.", "Pr is calculated as trivalent, with its 4f electrons held in the core, so their moment and levels are left out. Its PAW file is pslibrary's, regenerated with an added f projector that was set by agreement with VASP.", "The ground state's values with spin–orbit coupling are our DFT code's without it, plus the changes that VASP finds in r²SCAN, since our DFT code can't add it with our PAW files that hold 4f electrons in the core."], "values": {"filled_shells": {"Pr 5d": {"electrons_per_atom": 2.0, "centre_eV": -3.26, "lower_mark_eV": -7.9, "upper_mark_eV": -0.3}, "Ir 5d": {"electrons_per_atom": 7.8, "centre_eV": -4.08, "lower_mark_eV": -7.2, "upper_mark_eV": -1.9}, "B 2p": {"electrons_per_atom": 2.5, "centre_eV": -4.5, "lower_mark_eV": -7.0, "upper_mark_eV": -1.5}}, "states_at_the_fermi_level_per_eV_per_atom": 0.4, "mean_states_per_eV_per_atom_in_ranges_from_the_fermi_level": {"−1.5 to 0 eV": 0.27, "−0.3 to 0 eV": 0.38, "0 to 0.3 eV": 0.45, "0 to 1.5 eV": 0.43}, "shares_at_the_fermi_level_percent": {"Pr 5d": 43, "Ir 5d": 30, "B 2p": 18, "the rest": 10}, "states_at_the_fermi_level_per_eV_per_atom_of_its_element": {"Pr 5d": 0.85, "Ir 5d": 0.3, "B 2p": 0.17}}, "structure": {"origin_choice": 2, "cell": {"a": 6.072, "b": 9.417, "c": 10.595}, "sites": [["Pr", "8a", 0.125, 0.125, 0.125], ["Ir", "16g", 0.125, 0.125, 0.4947], ["B", "16f", 0.125, 0.4469, 0.125]], "relaxed_in": "r²SCAN", "starting_structure": "a calculated one from the Materials Project"}, "ground_state": {"method": "r²SCAN", "program": "our DFT code", "energy_above_hull_meV_per_atom": 0, "magnetic_order_without_4f_moments": "none"}, "notes_on_the_results": {"notes": ["Within 1.5 eV of the Fermi level the density of states, per eV and atom and averaged over about 0.1 eV, is highest (0.62) at +1.40 eV. Within 1.5 eV of the Fermi level it is lowest (0.21) at −1.15 eV."]}, "run_times": {"this_property": ["Our DFT code, r²SCAN single point with density of states (10 atoms, 8×8×8 k-mesh, 14×14×14 k-mesh for the density of states): 23 s on 16 vCPUs (AMD EPYC)."]}}